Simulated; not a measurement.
{"material": "amorphous Si₆₈B₃₂ at 2.397 g/cm³", "family": "covalent amorphous films", "design": {"base": "Si", "second": "B", "second_percent": 32, "third": null, "third_percent": 0, "fourth": null, "fourth_percent": 0, "packing": 102}, "nominal_atomic_percent": {"B": 32.0, "Si": 68.0}, "method": "Learned potentials (NEPs) cooled 6 melts of about 100 atoms (starting temperature 2400 to 2500 K) at 5.3 to 21 K/ps, at the design's density. Of several coolings of each, the amorphous one of lowest energy was annealed by the learned potential PET-MAD. The amorphous ones were 6 from NEP89. r²SCAN+rVV10 then relaxed each glass's atoms at 0 K. Springs hindered gas molecules from forming while it was hot, and where there is Si they also hinder any O from bonding to C or H. The density is an input. So fast a quench leaves far more dangling bonds than a real film has, and the composition may really crystallise or unmix. VASP then calculated the cells in r²SCAN+rVV10 at one k-point, without spin. A cell counts as relaxed if no force is over 0.15 eV/Å. A learned potential proposes how the ions follow a strain or a field, and directions in which it slides are pinned. That can leave one cell's modulus a fifth too high. The moduli are Voigt's averages, an upper bound. Neighbours are counted within 0.4 Å of the sum of their covalent radii but not across four-membered rings, and their means are over the atoms other than hydrogen. The mean bond length averages each kind of bond's median, and leaves out bonds to hydrogen. The formation energy is from the elements' crystals and molecules, whose runs had their own cutoff and k-meshes, with no correction. The electrons' responses are plain r²SCAN's. The spectrum is of independent electrons on a finer mesh, with the empty bands raised by HSE06's shift. The index is at 633 nm, from ε∞ in a finite field, with that spectrum's dispersion. A defect's absorption can pull a cell's index below √ε∞.", "check_against_measurements": {"summary": "Against measurements on deposited films, at their measured densities, this method's mean error, and its root-mean-square error in a change, were: Young's modulus 15% high and 31% (9 cases, and 4 with no value); index 31% high and 76% (10 cases, and 7 with no value); dielectric constant κ 4% low and 23% (13 cases, and 1 with no value). Over amorphous materials of all sorts, they were 1% high and 2% for 50 bond lengths, and 1% high and 13% for 53 coordination numbers. The index did no better than predicting no change. No formation energy or thermal conductivity was compared.", "properties": {"Young's modulus": {"bar": "missed, with an error in a change of 31%, against a bar of 22% and 143% for predicting no change", "least_change_taken_as_resolved": "37%"}, "dielectric constant κ": {"bar": "missed, with an error in a change of 23%, against a bar of 15% and 40% for predicting no change", "least_change_taken_as_resolved": "27%"}, "mean bond length": {"bar": "missed, with an error in a change of 2.7% among films, against a bar of 2% and 22% for predicting no change", "least_change_taken_as_resolved": "4%"}, "mean coordination number": {"bar": "missed, with an error in a change of 13% (15% among films), against a bar of 10% and 69% for predicting no change", "least_change_taken_as_resolved": "17%"}}, "failed": {"refractive index": "an error in a change of 76%, against a bar of 3.5% and 18% for predicting no change"}}, "density_g_per_cm3": {"mean": 2.397, "standard_error": 0.0, "cells": 6}, "youngs_modulus_gpa": {"mean": 134.271, "standard_error": 3.96, "cells": 6}, "mean_coordination": {"mean": 4.463, "standard_error": 0.025, "cells": 6}, "mean_bond_length_angstrom": {"mean": 2.144, "standard_error": 0.003, "cells": 6}, "formation_energy_ev_per_atom": {"mean": 0.317, "standard_error": 0.01, "cells": 6}, "pressure_gpa": {"mean": -0.179, "standard_error": 0.327, "cells": 6}, "reuss_lower_bound_on_youngs_modulus_gpa": 122.254, "neighbours": {"B": {"B": {"number": 2.771, "median_distance_angstrom": 1.786}, "Si": {"number": 2.328, "median_distance_angstrom": 2.046}}, "Si": {"B": {"number": 1.096, "median_distance_angstrom": 2.046}, "Si": {"number": 3.069, "median_distance_angstrom": 2.365}}}, "notes_on_the_results": {"remarks": ["Cell 1 gave no response to a field. Its gap in r²SCAN is under 0.25 eV, which is too narrow for a finite field.", "Cell 3 gave no response to a field. Its ε∞ was very uneven or far too large, as a level in the gap can make it, and is left out.", "Cell 4 gave no response to a field. Its gap in r²SCAN is under 0.25 eV, which is too narrow for a finite field.", "HSE06's highest filled and lowest empty levels at Γ, which may be a defect's, lie 0.45, 0.68, 0.47, 0.30 eV apart in the cells. It puts the six levels on each side of the gap 0.34 eV further apart, on average, than r²SCAN does."]}, "run_times": ["melt and quenches on learned NEPs in LAMMPS, and an anneal on PET-MAD-S 1.6, 6 runs (100 atoms): 1,942 to 2,372 s each on 4 vCPUs (Intel Xeon).", "r²SCAN+rVV10 relaxation in VASP, 6 runs (100 atoms): 393 to 1,032 s each on 16 vCPUs (AMD EPYC).", "r²SCAN response to a field in VASP, with no result, 2 runs: 47 to 62 s each on 16 vCPUs (AMD EPYC).", "r²SCAN+rVV10 elastic constants in VASP, 6 runs (100 atoms): 418 to 1,713 s each on 16 vCPUs (AMD EPYC, Intel Xeon).", "HSE06 levels in VASP, 4 runs (100 atoms): 82 to 157 s each on 16 vCPUs (AMD EPYC).", "r²SCAN optical spectrum in VASP, 4 runs (100 atoms): 173 to 409 s each on 16 vCPUs (AMD EPYC, Intel Xeon).", "r²SCAN response to a field in VASP, 2 runs (100 atoms): 2,022 to 2,172 s each on 16 vCPUs (AMD EPYC).", "r²SCAN+rVV10 force constants in VASP, 2 runs (100 atoms): 329 to 524 s each on 16 vCPUs (AMD EPYC, Intel Xeon)."]}